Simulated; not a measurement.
{"formula": "Ca4GeS5", "space_group": "I4", "property": "Seebeck coefficient against doping and temperature", "of": {"carriers": "electrons"}, "method": {"name": "Boltzmann equation at a constant relaxation time, on r²SCAN's bands with spin–orbit coupling", "program": "The DFT code and BoltzTraP2 26.3.1", "known_error": "In our only tests with gaps over 1 eV in r²SCAN, on three oxides and TiCoSb, whose gaps reach 2.2 eV, it fell short of all 14 measured coefficients, typically by a third."}, "notes": ["BoltzTraP2 interpolated the bands from 393 k-points that symmetry leaves distinct, and misses further points near the edges by about 1 meV.", "Each mass is that of one parabolic band with as many electrons and the same conductivity or Seebeck coefficient.", "The values without an axis are for grains of all orientations side by side.", "While one sign of carrier conducts, the coefficient depends on how the relaxation time changes with energy, and not on its length. The second set of values has scattering in proportion to the density of states, which in doped crystals missed measurements by more, nearly always falling short, and sometimes had the wrong sign.", "Doping only moves the Fermi level in the static crystal's bands, which is crude at 10²¹ per cm³. Phonon drag and polarons are left out, and whether the crystal can be so doped or so heated isn't calculated.", "The remaining notes are on the crystal's structure and ground state.", "The gap in r²SCAN is typically 20 to 30% too narrow, by our tests."], "caution": "Some of these results are doubtful; see the notes after them.", "structure": {"cell": {"a": 8.962, "c": 5.683}, "sites": [["Ca", "8c", 0.1016, 0.3004, 0], ["Ge", "2a", 0, 0, 0.4717], ["S", "2a", 0, 0, 0.0505], ["S", "8c", 0.0996, 0.2984, 0.4984]], "relaxed_in": "r²SCAN", "starting_structure": "a calculated one from the Alexandria database"}, "values": {"net_doping_per_cm3": [1e+18, 1e+19, 1e+20, 1e+21], "seebeck_coefficient_microvolt_per_K": {"300 K": [-508, -313, -138, -29], "600 K": [-602, -405, -215, -70], "900 K": [-657, -460, -266, -107]}, "seebeck_coefficient_with_scattering_by_density_of_states_microvolt_per_K": {"300 K": [-434, -246, -99, -11], "600 K": [-545, -349, -168, -27], "900 K": [-600, -402, -211, -48]}, "seebeck_coefficient_by_axis_microvolt_per_K": {"a": {"300 K": [-501, -307, -136, -23], "600 K": [-597, -400, -210, -53], "900 K": [-646, -448, -254, -83]}, "c": {"300 K": [-525, -328, -143, -40], "600 K": [-614, -416, -224, -96], "900 K": [-679, -481, -288, -140]}}, "conductivity_over_relaxation_time_1e18_per_ohm_m_s": {"300 K": [0.06, 0.6, 5.9, 53], "600 K": [0.058, 0.58, 5.8, 51], "900 K": [0.056, 0.56, 5.5, 49]}, "conductivity_over_relaxation_time_by_axis_1e18_per_ohm_m_s": {"a": {"300 K": [0.063, 0.63, 6.0, 50], "600 K": [0.059, 0.59, 5.8, 47], "900 K": [0.055, 0.55, 5.4, 43]}, "c": {"300 K": [0.052, 0.53, 5.7, 58], "600 K": [0.056, 0.56, 5.7, 60], "900 K": [0.058, 0.58, 5.9, 63]}}, "fermi_level_above_the_conduction_band_bottom_eV": {"300 K": [-0.08, -0.02, 0.07, 0.31], "600 K": [-0.22, -0.1, 0.03, 0.3], "900 K": [-0.39, -0.21, -0.02, 0.27]}, "conductivity_mass_in_electron_masses": {"300 K": [0.47, 0.47, 0.48, 0.53], "600 K": [0.49, 0.49, 0.49, 0.55], "900 K": [0.5, 0.5, 0.51, 0.57]}, "seebeck_mass_in_electron_masses": {"300 K": [1.1, 1.1, 1.2, 0.96], "600 K": [1.2, 1.2, 1.2, 1.2], "900 K": [1.2, 1.2, 1.2, 1.3]}, "highest_power_factor_over_relaxation_time_1e10_W_per_m_K2_s": {"300 K": 11, "600 K": 31, "900 K": 57}, "doping_at_that_power_factor_per_cm3": {"300 K": 1e+20, "600 K": 3e+20, "900 K": 1e+21}, "seebeck_coefficient_at_that_power_factor_microvolt_per_K": {"300 K": -126, "600 K": -139, "900 K": -107}, "gap_of_these_bands_eV": 2.46}, "ground_state": {"method": "r²SCAN", "program": "dft", "energy_above_hull_meV_per_atom": 54, "magnetic_order": "none"}, "notes_on_the_results": {"notes": ["The bands have a gap of 2.46 eV, against a gap of 2.46 eV without spin–orbit coupling.", "Within 0.3 eV of their bottom, the conduction bands have minima at the zone-boundary point k = (1, 0, 0) (one valley) and at the zone-boundary point k = (0.5, 0.5, 0) (2 valleys, 0.02 eV higher). Here k is in the reciprocal axes of the conventional cell. Valleys with a barrier of under 15 meV between them count as one.", "The highest power factor is sought among the dopings of 10¹⁷ to 10²¹ per cm³ that give the coefficient the carriers' own sign, and leave the Fermi level within 0.5 eV of the gap. At 900 K it is still rising at one of those limits."]}, "run_times": {"this_property": ["r²SCAN+SOC single point with band energies, 3 runs (10 atoms, 45 k-points): from 9 s (bands at 31 k-points) to 48 s (bands at 145 k-points) on 16 vCPUs, summing to 87 s.", "BoltzTraP2, band interpolation and Boltzmann transport (10 atoms, 16 bands, 393 irreducible k-points): 5 s on 4 vCPUs (Intel Xeon).", "BoltzTraP2, band interpolation and search for valleys (10 atoms, 16 bands, 393 irreducible k-points): 3 s on 4 vCPUs (Intel Xeon).", "Together these used 24 vCPU-minutes."]}}